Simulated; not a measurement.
{"formula": "Y2Ga7", "space_group": "P-3m1", "property": "Bader charges", "method": {"name": "r²SCAN, with Bader's analysis of the density", "program": "our DFT code", "known_error": "In our tests on over 100 crystals, our DFT code's and VASP's mean charges of an element differed by 0.01 e in the median, and by about 0.3 e at most, in perchlorates, where our DFT code's match a calculation with all the electrons."}, "notes": ["Sites are numbered by element in the order of the structure's list, and are given only where an element's atoms differ by 0.05 e or more.", "A Bader charge is not an oxidation state: in a salt it's usually smaller, and in an alloy it also counts how the atoms share the space.", "Our own script averages the atoms' charges, and gives any maximum of the density on a bond between two like atoms of a non-metal or metalloid to those atoms.", "Electrons between the atoms, as in an electride, count as an atom's unless the density has a maximum there."], "structure": {"cell": {"a": 5.904, "c": 5.631}, "sites": [["Y", "2d", "1/3", "2/3", 0.1429], ["Ga", "1a", 0, 0, 0], ["Ga", "6i", 0.1807, 0.8193, 0.6662]], "relaxed_in": "r²SCAN", "starting_structure": "a calculated one from the Open Quantum Materials Database"}, "values": {"mean_charges_e": {"Y": 1.57, "Ga": -0.45}, "charges_of_unlike_sites_e": {"Ga1": -0.18, "Ga2": -0.49}, "mean_basin_volumes_Å3": {"Y": 16.6, "Ga": 19.5}}, "ground_state": {"method": "r²SCAN", "program": "our DFT code", "energy_above_hull_meV_per_atom": 32, "magnetic_order": "none"}, "run_times": {"this_property": ["Our DFT code, r²SCAN single point with Bader charges (9 atoms, 675 k-points): 27 s on 4 vCPUs (AMD EPYC)."]}}